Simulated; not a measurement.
{"formula": "AgGaO2", "space_group": "R-3m", "property": "relaxed structure and ground state", "method": {"name": "PBE+D3", "program": "dft", "in_general": "The crystal is relaxed with density functional theory in a plane-wave PAW code, using PBE+D3, with spin. That is PBE, a GGA functional, with the D3(BJ) correction for dispersion forces. DFT starts from a learned potential's guess (PET-MAD or PET-OMat) where that lies near the starting structure, and from the starting structure too where the guess goes far. A few collinear magnetic orders are tried wherever a moment survives, and the relaxation keeps the starting symmetry unless such an order lowers it. All this is at 0 K, for perfectly ordered crystals, without zero-point energy, spin–orbit coupling or a Hubbard U."}, "structure": {"cell": {"a": 3.003, "c": 18.688}, "sites": [["Ag", "3a", 0, 0, 0], ["Ga", "3b", 0, 0, 0.5], ["O", "6c", 0, 0, 0.1125]], "relaxed_in": "PBE+D3", "starting_structure": "a calculated one from the Open Quantum Materials Database", "before_relaxation": {"space_group": "R-3m", "cell": {"a": 2.991, "c": 18.741}, "sites": [["Ag", "3a", 0, 0, 0], ["Ga", "3b", 0, 0, 0.5], ["O", "6c", 0, 0, 0.1125]]}}, "values": {"volume_Å3_per_atom": 12.17, "density_g_per_cm3": 7.15, "formation_energy_eV_per_atom": -1.261, "band_gap_eV": 0.62, "least_direct_gap_eV": 1.76, "magnetic_order": "none"}, "notes_on_the_results": {"notes": ["Relaxed AgGaO₂: space group R-3m, 4 atoms in the primitive cell, 12.17 Å³ per atom, 7.15 g/cm³", "Neighbours: Ag has 2 O at 2.10 Å (180° apart) and 6 Ag at 3.00 Å. Ga has 6 O at 2.01 Å [GaO₆ octahedron, angles 83 to 97°]. O has 3 Ga at 2.01 Å and 1 Ag at 2.10 Å. The shortest Ga–Ga distance is 3.00 Å and Ag–Ga 3.56 Å.", "Formation energy: −1.261 eV per atom, from fcc Ag (space group Fm-3m), α-Ga (space group Cmce) and O₂ molecules.", "Magnetism: no moments. No lower state came from starting with parallel or opposed spins.", "Band gap (PBE+D3): 0.62 eV, indirect, from the zone-boundary point k = (0, 0.5, 1) to Γ. The least direct gap is 1.76 eV, at Γ. Here k is in the reciprocal axes of the conventional cell."]}, "run_times": {"this_calculation": ["PBE+D3 single point, 4 runs: from 4 s (4 atoms, 256 k-points, light settings) to 7 s (8 atoms, 128 k-points, spin-polarised, light settings) on 4 vCPUs, summing to 24 s.", "PBE+D3 relaxation (4 atoms, 400 k-points, 5 steps): 7 s on 4 vCPUs (Intel Xeon).", "PBE+D3 single point with band energies, 2 runs (4 atoms, 400 k-points): 5 s (bands at 10 k-points) and 8 s (bands at 267 k-points) on 4 vCPUs (Intel Xeon).", "s-dftd3, D3 dispersion energies at several volumes (4 atoms): 1 s on 4 vCPUs (Intel Xeon).", "Together these used 3.0 vCPU-minutes."]}}